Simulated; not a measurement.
{"formula": "Sc2Ge2O7", "space_group": "Fd-3m", "property": "Seebeck coefficient against doping and temperature", "of": {"carriers": "holes"}, "method": {"name": "Boltzmann equation at a constant relaxation time, on HSE06's bands with spin–orbit coupling, as our own script fitted them to its levels and r²SCAN's", "program": "The DFT code and BoltzTraP2 26.3.1", "known_error": "In our only tests with gaps over 1 eV in r²SCAN, on three oxides and TiCoSb, whose gaps reach 2.2 eV, it fell short of all 14 measured coefficients, typically by a third."}, "notes": ["BoltzTraP2 interpolated the bands from 84 k-points that symmetry leaves distinct, and misses further points near the edges by about 3 meV.", "Each mass is that of one parabolic band with as many holes and the same conductivity or Seebeck coefficient.", "While one sign of carrier conducts, the coefficient depends on how the relaxation time changes with energy, and not on its length. The second set of values has scattering in proportion to the density of states, which in doped crystals missed measurements by more, nearly always falling short, and sometimes had the wrong sign.", "Doping only moves the Fermi level in the static crystal's bands, which is crude at 10²¹ per cm³. Phonon drag and polarons are left out, and whether the crystal can be so doped or so heated isn't calculated.", "The remaining notes are on the crystal's structure and ground state.", "The gap in r²SCAN is typically 20 to 30% too narrow, by our tests."], "caution": "Some of these results are doubtful; see the notes after them.", "structure": {"origin_choice": 2, "cell": {"a": 9.607}, "sites": [["Sc", "16c", 0, 0, 0], ["Ge", "16d", 0.5, 0.5, 0.5], ["O", "8a", 0.125, 0.125, 0.125], ["O", "48f", 0.4181, 0.125, 0.125]], "relaxed_in": "r²SCAN", "starting_structure": "a calculated one from the Materials Project"}, "values": {"net_doping_per_cm3": [1e+18, 1e+19, 1e+20, 1e+21], "seebeck_coefficient_microvolt_per_K": {"300 K": [766, 568, 370, 182], "600 K": [834, 635, 437, 240], "900 K": [861, 662, 464, 265]}, "seebeck_coefficient_with_scattering_by_density_of_states_microvolt_per_K": {"300 K": [726, 528, 332, 156], "600 K": [817, 619, 421, 228], "900 K": [857, 659, 460, 264]}, "conductivity_over_relaxation_time_1e18_per_ohm_m_s": {"300 K": [0.013, 0.13, 1.3, 12], "600 K": [0.011, 0.11, 1.1, 11], "900 K": [0.0098, 0.098, 0.98, 9.5]}, "fermi_level_below_the_valence_band_top_eV": {"300 K": [-0.17, -0.11, -0.05, 0.02], "600 K": [-0.4, -0.28, -0.16, -0.03], "900 K": [-0.63, -0.45, -0.27, -0.09]}, "conductivity_mass_in_electron_masses": {"300 K": [2.1, 2.1, 2.1, 2.3], "600 K": [2.5, 2.5, 2.5, 2.6], "900 K": [2.9, 2.9, 2.9, 3.0]}, "seebeck_mass_in_electron_masses": {"300 K": [8.3, 8.3, 8.3, 8.2], "600 K": [7.0, 7.0, 6.9, 6.7], "900 K": [5.7, 5.7, 5.7, 5.5]}, "highest_power_factor_over_relaxation_time_1e10_W_per_m_K2_s": {"300 K": 41, "600 K": 62, "900 K": 67}, "doping_at_that_power_factor_per_cm3": {"300 K": 1e+21, "600 K": 1e+21, "900 K": 1e+21}, "seebeck_coefficient_at_that_power_factor_microvolt_per_K": {"300 K": 182, "600 K": 240, "900 K": 265}, "gap_of_these_bands_eV": 5.6}, "ground_state": {"method": "r²SCAN", "program": "dft", "energy_above_hull_meV_per_atom": 0, "magnetic_order": "none"}, "notes_on_the_results": {"notes": ["The bands are r²SCAN's, corrected by a fit to HSE06's own levels at 33 k-points. Near the edges the fit misses a point that is left out of it by about 4 meV, on average.", "The bands have a gap of 5.60 eV, against a gap of 4.26 eV in r²SCAN with spin–orbit coupling.", "Within 0.3 eV of their top, the valence bands have maxima at a point near k = (0.67, 0.67, 0) (12 valleys), at X (one valley, 0.05 eV lower), at Γ (one valley, 0.07 eV lower) and at Γ (one valley, shared by 2 bands, 0.09 eV lower). Here k is in the reciprocal axes of the conventional cell. Valleys with a barrier of under 15 meV between them count as one.", "The highest power factor is sought among the dopings of 10¹⁷ to 10²¹ per cm³ that give the coefficient the carriers' own sign, and leave the Fermi level within 0.5 eV of the gap. At 300, 600 and 900 K it is still rising at one of those limits."]}, "run_times": {"this_property": ["r²SCAN+SOC single point with band energies, 6 runs (22 atoms, 4×4×4 k-mesh): from 9 s (bands at 3 k-points) to 37 s (bands at 77 k-points) on 16 vCPUs (AMD EPYC), summing to 92 s.", "Gaussian-process model of a hybrid's correction to the bands, 3 runs: 1 to 2 s each on 4 vCPUs (AMD EPYC), summing to 4 s.", "HSE06+SOC single point with band energies, 3 runs (22 atoms, 16 k-points, light settings): from 83 s (bands at 12 k-points) to 99 s (bands at 9 k-points) on 16 vCPUs (AMD EPYC), summing to 4.6 min.", "BoltzTraP2, band interpolation and Boltzmann transport (22 atoms, 20 bands, 84 irreducible k-points): 9 s on 4 vCPUs (AMD EPYC).", "BoltzTraP2, band interpolation and search for valleys (22 atoms, 20 bands, 84 irreducible k-points): 4 s on 4 vCPUs (AMD EPYC).", "Together these used 99 vCPU-minutes."]}}